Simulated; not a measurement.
{"formula": "SnP2O6", "space_group": "C2/c", "property": "Bader charges", "method": {"name": "r²SCAN, with Bader's analysis of the density", "program": "our DFT code", "known_error": "In our tests on over 100 crystals, our DFT code's and VASP's mean charges of an element differed by 0.01 e in the median, and by about 0.3 e at most, in perchlorates, where our DFT code's match a calculation with all the electrons."}, "notes": ["Sites are numbered by element in the order of the structure's list, and are given only where an element's atoms differ by 0.05 e or more.", "A Bader charge is not an oxidation state: in a salt it's usually smaller, and in an alloy it also counts how the atoms share the space.", "Our own script averages the atoms' charges, and gives any maximum of the density on a bond between two like atoms of a non-metal or metalloid to those atoms.", "The values leave out spin–orbit coupling.", "The remaining notes are on the crystal's structure and ground state.", "The gap in r²SCAN is typically 20 to 30% too narrow, by our tests."], "caution": "The crystal's structure or ground state is in some doubt; see the notes after the results.", "structure": {"cell": {"a": 13.463, "b": 9.289, "c": 11.198, "beta": 122.3}, "sites": [["Sn", "4c", 0.25, 0.25, 0], ["Sn", "4e", 0, 0.0047, 0.25], ["P", "8f", 0.0134, 0.2974, 0.0475], ["P", "8f", 0.1871, 0.4718, 0.6718], ["O", "8f", 0.0101, 0.1734, 0.3858], ["O", "8f", 0.0487, 0.2672, 0.9448], ["O", "8f", 0.1074, 0.3991, 0.1729], ["O", "8f", 0.1017, 0.3954, 0.5222], ["O", "8f", 0.2196, 0.3765, 0.7929], ["O", "8f", 0.2164, 0.0342, 0.8421]], "relaxed_in": "r²SCAN", "starting_structure": "a calculated one from the Alexandria database"}, "values": {"mean_charges_e": {"Sn": 1.63, "P": 3.87, "O": -1.56}, "charges_of_unlike_sites_e": {"O1": -1.53, "O2": -1.54, "O3": -1.6, "O4": -1.61, "O5": -1.54, "O6": -1.54}, "mean_basin_volumes_Å3": {"Sn": 22.2, "P": 2.9, "O": 17.6}}, "ground_state": {"method": "r²SCAN", "program": "our DFT code", "energy_above_hull_meV_per_atom": 69, "magnetic_order": "none"}, "notes_on_the_results": {"notes": ["The basins leave out 10% of the cell, where the density is under 0.001 electrons per bohr³.", "The remaining notes are on the crystal's structure and ground state.", "Another structure of this formula, one from the Materials Project in space group Pbca, lies 55 meV per atom below the crystal."]}, "run_times": {"this_property": ["Our DFT code, r²SCAN single point with Bader charges (36 atoms, 64 k-points): 35 s on 16 vCPUs (Intel Xeon)."]}}